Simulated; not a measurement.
{"molecule": "ReO2Cl2", "what": "How dichlorodioxorhenium ionises, takes up an electron and breaks into ions, in the gas", "formula": "Cl2O2Re", "about": "Each species is calculated as one molecule in vacuum, in its lowest form found. Molecules are chosen to fill series, and some have never been made.", "series": ["The ions of MO2Cl2, in the gas", "The ions of ReOₙCl2, in the gas", "The ions of ReO2Clₙ, in the gas", "Ions by the loss of O from MO2Cl2, in the gas", "Ions by the loss of O from ReO2Clₙ, in the gas", "Ions by the loss of Cl from MO2Cl2, in the gas", "Ions by the loss of Cl from ReOₙCl2, in the gas", "Ions by the loss of Cl from ReO2Clₙ, in the gas"], "method": {"program": "PySCF 2.15.1, with density fitting. Our own code converges most of its orbitals, by direct minimisation, moves the atoms, and does some of its sums in a faster order.", "structures": "Relaxed in ωB97X-D3(BJ) and def2-TZVP (def2-SVP on C and H past 12 atoms), with core potentials beyond Kr, and with diffuse s and p functions for an anion. Differences of its forces gave the harmonic vibrations. Hirshfeld's charges and spins rest on spherical, spin-restricted Hartree–Fock atoms in their ground configurations, with fractional fillings.", "search": "A neutral's shapes, conformers and spins were searched with the learned potential OrbMol-v2, and then with DFT. Each ion was relaxed in its likely spins, first in def2-SVP, from the neutral's structure, from forms that the potential proposed and, with up to 8 atoms, from stretched and bent ones. It's the lowest form that any start reached, even if its bonds changed. Other isomers weren't searched for, and may lie lower.", "energies": "Differences of single points on those structures, with all electrons and scalar relativity (X2C), in x2c-TZVPPall with diffuse s, p and d functions (on H, x2c-TZVPall with a diffuse s). Each electronic state is the lowest found in ωB97X-D3(BJ), and the other methods start from it. Open shells are unrestricted, and so is a singlet where that was found to lower it. The main method is ωB97M-V, whose VV10 term is added after convergence, and B2GP-PLYP is a double hybrid. Each species has the spin that is lowest in ωB97M-V, unless all three other functionals put another lower. PBE0, and r²SCAN more so, tend to spread a hole or an extra electron too widely, which makes such ions too stable. An anion counts only if it holds its electron, in ωB97M-V and at its own structure, since the energy of one that doesn't depends on the basis.", "CCSD(T)": "On BHandHLYP's determinant of the same state, in x2c-QZVPPall with diffuse s to f functions (on H, x2c-TZVPPall with diffuse s and p). The empty orbitals are cut to the natural ones with fillings over about 10⁻⁴, and MP2 adds the rest. The valence is correlated, with the outer core of groups 1 to 12 and the filled d shell of groups 13 and 14. It isn't extrapolated to a complete basis.", "shared_terms": "Every method's value includes the same spin–orbit shift, from two-component X2C with Boettger's screening, in a split-valence basis, with 30% exact and 70% non-collinear Slater exchange, whose spin part is scaled where a transition metal's spin would otherwise change. In tests that scaling itself lowered a state by up to 0.14 eV (2% of an ionisation energy), and which states had it isn't recorded. The shift can also miss much of a degenerate level's lowering, which matters most in small radicals of heavy metals. Adiabatic values and thresholds are for 0 K, with the same unscaled zero-point energies. Vertical ones have none. An affinity is positive where the anion lies below the neutral."}, "checks_against_measurements": ["On 24 measured vertical ionisation energies of transition metals' compounds (d⁰ and d¹⁰ halides and oxides, metallocenes and two carbonyls), ωB97M-V is off by a mean of 0.22 eV (2.3%), which passes the limit of 5% that was set beforehand, as do its trends. It had no case like this one, so this counts as unchecked.", "On 23 measured adiabatic ionisation energies of transition metals' compounds (small oxides, carbonyls, Cp compounds and three monofluorides), ωB97M-V is off by a mean of 0.22 eV (2.9%), which passes the limit of 5% that was set beforehand, as do its trends. It had no case like this one, so this counts as unchecked.", "On 36 measured adiabatic electron affinities of transition metals' compounds (mostly oxides and carbonyls, with only two halides), ωB97M-V is off by a mean of 0.20 eV (9.8%), which passes the limit of 12% that was set beforehand, as do its trends. It had no case like this one, so this counts as unchecked.", "On 14 measured vertical detachment energies (two thirds of them of metal halides' closed-shell anions), ωB97M-V is off by a mean of 0.13 eV (2.7%), but that is too few to judge. It gave no value for 1 more. Its mean signed error is -2.0%, and its largest is 0.22 eV. Its differences between related molecules are 17% off, and 5 of the 5 that are clearly not zero have the right sign. The other methods' mean errors are PBE0-D3(BJ) 11.1% on 14, r²SCAN-D4 15.0% on 14, B2GP-PLYP-D3(BJ) 5.4% on 14, CCSD(T) 1.2% on 14.", "On 16 measured thresholds of dissociative ionisation (of halomethanes, three hydrides and three carbonyls), ωB97M-V is off by a mean of 0.25 eV (2.1%), which passes the limit of 3% that was set beforehand, as do its trends. It had no case like this one, so this counts as unchecked.", "Vertical affinities and the other thresholds have no check of their own."], "check_of_the_search": "120 of these molecules, of up to 25 atoms, were drawn at random and calculated again from other starts, with twice the search. Of 63 main-group ones, 59 kept their ionisation energies and adiabatic affinity within 0.05 eV (about 0.5% of an ionisation energy), and in 1 a value changed by over 0.2 eV or only one search found the ion. Of 57 with a transition metal, 54 kept their ionisation energies and adiabatic affinity within 0.05 eV (about 0.5% of an ionisation energy), and in none a value changed by over 0.2 eV or only one search found the ion.", "check_in_a_second_code": "Psi4 1.11 repeated ωB97M-V's single points for 56 small molecules drawn at random, from its own first guess and with no search for the electronic state. Of 99 adiabatic ionisation energies and affinities, 88 agree within 0.02 eV (about 0.2% of an ionisation energy, or 1% of an affinity), and 9 differ by over 0.1 eV. In 8 of those Psi4's total energies are the higher, as they would be if it stopped in a higher state. The median difference is 0.3 meV. ", "doubts": ["Some of these results are doubtful; see the notes after them."], "ionisation": {"vertical_ionisation_energy": {"eV": {"ωB97M-V": 9.54, "PBE0-D3(BJ)": 9.34, "r²SCAN-D4": 9.05, "B2GP-PLYP-D3(BJ)": 8.92, "CCSD(T)": 9.17}, "agreement": "They agree on its sign, and span 0.62 eV (6% of ωB97M-V's).", "of_which_eV": {"spin–orbit": 0.04}}, "adiabatic_ionisation_energy": {"eV": {"ωB97M-V": 9.03, "PBE0-D3(BJ)": 8.84, "r²SCAN-D4": 8.62, "B2GP-PLYP-D3(BJ)": 8.57, "CCSD(T)": 8.8}, "agreement": "They agree on its sign, and span 0.46 eV (5% of ωB97M-V's).", "of_which_eV": {"zero-point": 0.03, "spin–orbit": 0.01}}, "the_ion's_relaxation_from_the_neutral's_structure_in_ωB97M-V_eV": -0.51, "the_orbital_that_is_emptied_in_ωB97M-V": {"percent_on": {"Re 5d": 52, "Cl 3p": 28, "O 2p": 16}, "rms_radius_Å": 1.7, "without_that_electron_it_is_a": "singlet"}}, "attachment": {"vertical_electron_affinity": {"eV": {"ωB97M-V": 2.65, "PBE0-D3(BJ)": 2.42, "r²SCAN-D4": 2.16, "B2GP-PLYP-D3(BJ)": 2.3, "CCSD(T)": 2.46}, "agreement": "They agree on its sign, and span 0.49 eV (18% of ωB97M-V's).", "of_which_eV": {"spin–orbit": 0.1}}, "adiabatic_electron_affinity": {"eV": {"ωB97M-V": 3.03, "PBE0-D3(BJ)": 2.76, "r²SCAN-D4": 2.56, "B2GP-PLYP-D3(BJ)": 2.75, "CCSD(T)": 2.91}, "agreement": "They agree on its sign, and span 0.47 eV (16% of ωB97M-V's).", "of_which_eV": {"zero-point": 0.02, "spin–orbit": 0.07}}, "anion's_vertical_detachment_energy": {"eV": {"ωB97M-V": 3.39, "PBE0-D3(BJ)": 3.13, "r²SCAN-D4": 2.87, "B2GP-PLYP-D3(BJ)": 3.02, "CCSD(T)": 3.17}, "agreement": "They agree on its sign, and span 0.52 eV (15% of ωB97M-V's).", "of_which_eV": {"spin–orbit": 0.09}}, "the_ion's_relaxation_from_the_neutral's_structure_in_ωB97M-V_eV": -0.39, "the_extra_electron's_orbital_in_the_relaxed_anion_in_ωB97M-V": {"percent_on": {"Re 5d": 65, "Cl 3p": 17, "O 2p": 10, "Re 6s": 5}, "rms_radius_Å": 1.6, "without_that_electron_it_is_a": "doublet"}}, "breaking": {"a_threshold_is": "The least energy that an electron has to bring, for two parts at rest in their lowest forms. An ion can appear later than that, since no barrier or rate of breaking is calculated, and attachment happens only at the molecule's resonances, which aren't calculated either. A negative threshold means that the step gives out energy. To break a bond into neutrals or an ion pair, an electron usually has to excite the molecule first, which can take several eV more than the energy given. Only the breaks that are listed were calculated, and another, such as one within a ligand or the loss of H2 or HX, may need less.", "breaks": [{"parts": [{"species": "ReOCl2", "name": "dichlorooxorhenium", "spins": {"ReOCl2": "doublet", "ReOCl2⁺": "triplet", "ReOCl2⁻": "singlet"}, "in_ωB97M-V_eV": {"adiabatic ionisation energy": 9.18, "adiabatic electron affinity": 1.97}}, {"species": "O", "name": "oxygen atom", "spins": {"O": "triplet", "O⁺": "quartet", "O⁻": "doublet"}, "in_ωB97M-V_eV": {"adiabatic ionisation energy": 13.79, "adiabatic electron affinity": 1.47}}], "thresholds": [{"bond dissociation energy at 0 K": "ReO2Cl2 → ReOCl2 + O", "eV": {"ωB97M-V": 5.43, "PBE0-D3(BJ)": 5.63, "r²SCAN-D4": 6.06, "B2GP-PLYP-D3(BJ)": 5.86, "CCSD(T)": 5.66}, "agreement": "They agree on its sign, and span 0.63 eV (12% of ωB97M-V's).", "of_which_eV": {"zero-point": -0.1, "spin–orbit": -0.07}}, {"dissociative ionisation": "e⁻ + ReO2Cl2 → ReOCl2⁺ + O + 2 e⁻", "eV": {"ωB97M-V": 14.61, "PBE0-D3(BJ)": 14.58, "r²SCAN-D4": 14.9, "B2GP-PLYP-D3(BJ)": 14.96, "CCSD(T)": 14.75}, "agreement": "They agree on its sign, and span 0.38 eV (3% of ωB97M-V's).", "of_which_eV": {"zero-point": -0.09, "spin–orbit": -0.04}, "dissociation_energy_of_ReO2Cl2⁺_into_these_in_ωB97M-V_eV": 5.58}, {"dissociative ionisation": "e⁻ + ReO2Cl2 → ReOCl2 + O⁺ + 2 e⁻", "eV": {"ωB97M-V": 19.21, "PBE0-D3(BJ)": 19.46, "r²SCAN-D4": 19.75, "B2GP-PLYP-D3(BJ)": 19.51, "CCSD(T)": 19.16}, "agreement": "They agree on its sign, and span 0.59 eV (3% of ωB97M-V's).", "of_which_eV": {"zero-point": -0.1, "spin–orbit": -0.07}, "dissociation_energy_of_ReO2Cl2⁺_into_these_in_ωB97M-V_eV": 10.18}, {"dissociative attachment": "e⁻ + ReO2Cl2 → ReOCl2⁻ + O", "eV": {"ωB97M-V": 3.46, "PBE0-D3(BJ)": 3.78, "r²SCAN-D4": 4.34, "B2GP-PLYP-D3(BJ)": 3.95, "CCSD(T)": 3.64}, "agreement": "They agree on its sign, and span 0.88 eV (25% of ωB97M-V's).", "of_which_eV": {"zero-point": -0.12, "spin–orbit": -0.02}, "dissociation_energy_of_ReO2Cl2⁻_into_these_in_ωB97M-V_eV": 6.49}, {"dissociative attachment": "e⁻ + ReO2Cl2 → ReOCl2 + O⁻", "eV": {"ωB97M-V": 3.96, "PBE0-D3(BJ)": 4.27, "r²SCAN-D4": 4.57, "B2GP-PLYP-D3(BJ)": 4.48, "CCSD(T)": 4.27}, "agreement": "They agree on its sign, and span 0.61 eV (15% of ωB97M-V's).", "of_which_eV": {"zero-point": -0.1, "spin–orbit": -0.07}, "dissociation_energy_of_ReO2Cl2⁻_into_these_in_ωB97M-V_eV": 6.99}, {"ion pair": "e⁻ + ReO2Cl2 → ReOCl2⁺ + O⁻ + e⁻", "eV": {"ωB97M-V": 13.14, "PBE0-D3(BJ)": 13.21, "r²SCAN-D4": 13.41, "B2GP-PLYP-D3(BJ)": 13.59, "CCSD(T)": 13.36}, "agreement": "They agree on its sign, and span 0.45 eV (3% of ωB97M-V's).", "of_which_eV": {"zero-point": -0.09, "spin–orbit": -0.04}}]}, {"parts": [{"species": "ReO2Cl", "name": "chlorodioxorhenium", "spins": {"ReO2Cl": "singlet", "ReO2Cl⁺": "doublet", "ReO2Cl⁻": "doublet"}, "in_ωB97M-V_eV": {"adiabatic ionisation energy": 9.93, "adiabatic electron affinity": 2.53}}, {"species": "Cl", "name": "chlorine atom", "spins": {"Cl": "doublet", "Cl⁺": "triplet", "Cl⁻": "singlet"}, "in_ωB97M-V_eV": {"adiabatic ionisation energy": 12.99, "adiabatic electron affinity": 3.59}}], "thresholds": [{"bond dissociation energy at 0 K": "ReO2Cl2 → ReO2Cl + Cl", "eV": {"ωB97M-V": 3.14, "PBE0-D3(BJ)": 3.35, "r²SCAN-D4": 3.48, "B2GP-PLYP-D3(BJ)": 3.22, "CCSD(T)": 3.08}, "agreement": "They agree on its sign, and span 0.40 eV (13% of ωB97M-V's).", "of_which_eV": {"zero-point": -0.05, "spin–orbit": -0.14}}, {"dissociative ionisation": "e⁻ + ReO2Cl2 → ReO2Cl⁺ + Cl + 2 e⁻", "eV": {"ωB97M-V": 13.07, "PBE0-D3(BJ)": 13.05, "r²SCAN-D4": 13.02, "B2GP-PLYP-D3(BJ)": 12.95, "CCSD(T)": 12.88}, "agreement": "They agree on its sign, and span 0.19 eV (1% of ωB97M-V's).", "of_which_eV": {"zero-point": -0.04, "spin–orbit": -0.04}, "dissociation_energy_of_ReO2Cl2⁺_into_these_in_ωB97M-V_eV": 4.04}, {"dissociative ionisation": "e⁻ + ReO2Cl2 → ReO2Cl + Cl⁺ + 2 e⁻", "eV": {"ωB97M-V": 16.13, "PBE0-D3(BJ)": 16.33, "r²SCAN-D4": 16.51, "B2GP-PLYP-D3(BJ)": 16.11, "CCSD(T)": 15.98}, "agreement": "They agree on its sign, and span 0.53 eV (3% of ωB97M-V's).", "of_which_eV": {"zero-point": -0.05, "spin–orbit": -0.11}, "dissociation_energy_of_ReO2Cl2⁺_into_these_in_ωB97M-V_eV": 7.1}, {"dissociative attachment": "e⁻ + ReO2Cl2 → ReO2Cl⁻ + Cl", "eV": {"ωB97M-V": 0.61, "PBE0-D3(BJ)": 0.9, "r²SCAN-D4": 1.11, "B2GP-PLYP-D3(BJ)": 0.93, "CCSD(T)": 0.69}, "agreement": "They agree on its sign, and span 0.50 eV (82% of ωB97M-V's).", "of_which_eV": {"zero-point": -0.07, "spin–orbit": -0.05}, "dissociation_energy_of_ReO2Cl2⁻_into_these_in_ωB97M-V_eV": 3.64}, {"dissociative attachment": "e⁻ + ReO2Cl2 → ReO2Cl + Cl⁻", "eV": {"ωB97M-V": -0.44, "PBE0-D3(BJ)": -0.17, "r²SCAN-D4": -0.09, "B2GP-PLYP-D3(BJ)": -0.28, "CCSD(T)": -0.44}, "agreement": "They agree on its sign, and span 0.35 eV (80% of ωB97M-V's).", "of_which_eV": {"zero-point": -0.05, "spin–orbit": -0.1}, "dissociation_energy_of_ReO2Cl2⁻_into_these_in_ωB97M-V_eV": 2.59}, {"ion pair": "e⁻ + ReO2Cl2 → ReO2Cl⁺ + Cl⁻ + e⁻", "eV": {"ωB97M-V": 9.48, "PBE0-D3(BJ)": 9.53, "r²SCAN-D4": 9.45, "B2GP-PLYP-D3(BJ)": 9.44, "CCSD(T)": 9.36}, "agreement": "They agree on its sign, and span 0.17 eV (2% of ωB97M-V's).", "of_which_eV": {"zero-point": -0.04, "spin–orbit": 0.0}}]}], "notes": ["In ωB97M-V the lowest dissociative ionisation here is e⁻ + ReO2Cl2 → ReO2Cl⁺ + Cl + 2 e⁻, at 13.07 eV. It's the lowest in the other methods too.", "In ωB97M-V the lowest dissociative attachment here is e⁻ + ReO2Cl2 → ReO2Cl + Cl⁻, at -0.44 eV. It's the lowest in the other methods too."]}, "structures": [{"species": "ReO2Cl2", "spin": "doublet", "⟨S²⟩_in_ωB97M-V": 0.75, "starts_relaxed": {"by the learned potential": 16, "by DFT": 5}, "in_ωB97X-D3(BJ)": {"parts": [{"part": "Re", "count": 1, "Hirshfeld_charge_e": 0.72, "Hirshfeld_spin": 0.69}, {"part": "O", "count": 2, "distances_Å": {"Re–O": 1.681}, "Hirshfeld_charge_e": -0.26, "Hirshfeld_spin": 0.04}, {"part": "Cl", "count": 2, "distances_Å": {"Re–Cl": 2.241}, "Hirshfeld_charge_e": -0.1, "Hirshfeld_spin": 0.12}], "angles_degrees": {"Cl–Re–Cl": [96], "Cl–Re–O": [111], "O–Re–O": [116]}, "zero_point_energy_eV": 0.249, "harmonic_wavenumbers_cm⁻¹": "129 173 188 209 319 426 444 1037 1096", "atoms_Å": "Re 0.000 0.000 0.000; O 0.439 -1.508 -0.597; O -1.636 0.237 0.305; Cl 0.803 1.632 -1.309; Cl 1.225 0.524 1.801"}}, {"species": "ReO2Cl2⁺", "spin": "singlet", "spins_relaxed": ["singlet", "triplet"], "starts_relaxed": {"by the learned potential": 26, "by DFT": 10}, "in_ωB97X-D3(BJ)": {"parts": [{"part": "Re", "count": 1, "Hirshfeld_charge_e": 0.94}, {"part": "O", "count": 2, "distances_Å": {"Re–O": 1.653}, "Hirshfeld_charge_e": -0.11}, {"part": "Cl", "count": 2, "distances_Å": {"Re–Cl": 2.164}, "Hirshfeld_charge_e": 0.14}], "angles_degrees": {"Cl–Re–Cl": [113], "Cl–Re–O": [109], "O–Re–O": [107]}, "zero_point_energy_eV": 0.277, "harmonic_wavenumbers_cm⁻¹": "138 190 245 262 375 496 503 1110 1150", "atoms_Å": "Re 0.000 0.000 0.000; O 0.300 -1.526 -0.561; O -1.628 0.114 0.259; Cl 0.584 1.438 -1.507; Cl 1.038 0.292 1.876"}}, {"species": "ReO2Cl2⁻", "spin": "singlet", "spins_relaxed": ["singlet", "triplet"], "starts_relaxed": {"by the learned potential": 44, "by DFT": 18}, "in_ωB97X-D3(BJ)": {"parts": [{"part": "Re", "count": 1, "Hirshfeld_charge_e": 0.43}, {"part": "O", "count": 2, "distances_Å": {"Re–O": 1.704}, "Hirshfeld_charge_e": -0.38}, {"part": "Cl", "count": 2, "distances_Å": {"Re–Cl": 2.34}, "Hirshfeld_charge_e": -0.33}], "angles_degrees": {"Cl–Re–Cl": [84], "Cl–Re–O": [111, 112], "O–Re–O": [121]}, "zero_point_energy_eV": 0.229, "harmonic_wavenumbers_cm⁻¹": "118 159 182 197 290 355 385 966 1044", "atoms_Å": "Re 0.000 0.000 0.000; O 0.513 -1.542 -0.513; O -1.624 0.282 0.434; Cl 0.814 1.687 -1.403; Cl 1.480 0.918 1.563"}}], "notes_on_the_results": {"doubts": ["ωB97M-V is 0.37 eV from CCSD(T) for the vertical ionisation energy, so the main value is unsure.", "CCSD(T) is unsure, since its triples move it by 0.66 eV for e⁻ + ReO2Cl2 → ReOCl2 + O⁺ + 2 e⁻ (and over 0.6 eV for 1 more threshold).", "The methods disagree on the spin of ReOCl2⁺: the singlet is lower in B2GP-PLYP-D3(BJ), by up to 0.06 eV. The relaxed ReOCl2⁺ is taken as the triplet in every method."]}, "run_times": ["search over shapes, conformers and spins, with the learned potential OrbMol-v2, 3 runs (4 to 5 atoms): 20 to 26 s each on 4 vCPUs (AMD EPYC).", "ωB97X-D3(BJ) relaxations of a neutral species, with its vibrations, and its single points in four functionals and with spin–orbit coupling, and its ions at that structure, its Hartree–Fock orbitals and its dipole in small fields, in PySCF (5 atoms): 722 s on 8 vCPUs (AMD EPYC).", "CCSD(T) in a quadruple-zeta basis, in PySCF, 18 runs (4 to 5 atoms): 105 to 1,399 s each on 16 vCPUs (AMD EPYC, Intel Xeon).", "search over the ions' shapes, conformers and spins, with the learned potential OrbMol-v2, 3 runs (4 to 5 atoms): 22 to 42 s each on 4 vCPUs (AMD EPYC).", "ωB97X-D3(BJ) relaxations of a cation, with its vibrations, and its single points in four functionals and with spin–orbit coupling, in PySCF (5 atoms): 340 s on 8 vCPUs (AMD EPYC).", "ωB97X-D3(BJ) relaxations of an anion, with its vibrations, and its single points in four functionals and with spin–orbit coupling, in PySCF (5 atoms): 1,089 s on 8 vCPUs (AMD EPYC).", "ωB97X-D3(BJ) relaxations of a neutral species, with its vibrations, and its single points in four functionals and with spin–orbit coupling, and its ions at that structure, its Hartree–Fock orbitals and its dipole in small fields, in PySCF, 4 runs (1 to 4 atoms): 20 to 981 s each on 4 vCPUs (AMD EPYC, Intel Xeon).", "ωB97X-D3(BJ) relaxations of a cation, with its vibrations, and its single points in four functionals and with spin–orbit coupling, in PySCF, 4 runs (1 to 4 atoms): 7 to 1,097 s each on 4 vCPUs (AMD EPYC).", "ωB97X-D3(BJ) relaxations of an anion, with its vibrations, and its single points in four functionals and with spin–orbit coupling, in PySCF, 4 runs (1 to 4 atoms): 10 to 1,272 s each on 4 vCPUs (AMD EPYC).", "CCSD(T) in a quadruple-zeta basis, in PySCF, 6 runs (1 atoms): 5 to 10 s each on 4 vCPUs (AMD EPYC)."]}